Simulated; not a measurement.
{"formula": "ThPuBr6", "space_group": "R-3", "property": "refractive index and optical absorption", "method": {"name": "r²SCAN+rVV10 by independent particles, moved to HSE06's gap, without excitons, local fields, phonons or spin–orbit coupling", "program": "dft", "known_error": "In our test on PbTe, whose gap spin–orbit coupling nearly closes, this method falsely made it a solar cell of 28% efficiency."}, "notes": ["Spin–orbit coupling, which is left out, splits a partly filled f shell, and may change the gap and this spectrum markedly.", "The onsets share the error of HSE06's gap. We have no test on such magnets, and in our tests on four magnetic dioxides of actinides HSE06 missed the measured gap by 0.3 eV on average.", "Coordinates of k are in the reciprocal axes of the conventional cell.", "The remaining notes are on the crystal's structure and ground state.", "A partly filled 5f shell has several states in r²SCAN, and a calculation can end in one that is up to 0.1 eV per atom above the lowest, with another gap and another ranking of the magnetic orders.", "r²SCAN puts the filled 5f levels of plutonium too high and the empty ones too low, so the real gap may be much wider than r²SCAN's, as it was by 1.5 to 2 eV in our tests of three dioxides.", "The ground state's two gaps alone don't show whether spin–orbit coupling has inverted the bands.", "With spin–orbit coupling a gap in r²SCAN+rVV10 is usually too narrow, unless the bands are inverted, so it needn't be nearer the real one than the gap without.", "r²SCAN+rVV10 can choose the wrong magnetic order, or give one to a crystal that really has none."], "caution": "Some of these results are doubtful; see the notes after them.", "structure": {"cell": {"a": 7.057, "c": 19.738}, "sites": [["Th", "3a", 0, 0, 0], ["Pu", "3b", 0, 0, 0.5], ["Br", "18f", -0.0227, 0.3205, 0.0824]], "relaxed_in": "r²SCAN+rVV10", "starting_structure": "a calculated one from the Alexandria database"}, "values": {"refractive_index_at_long_wavelengths": 2.24, "electronic_permittivity": 5.0, "refractive_index_at_589_nm": 1.8, "refractive_index_at_589_nm_by_polarisation": {"across c": 1.74, "along c": 1.95}, "birefringence_at_long_wavelengths": 0.079, "birefringence_at_589_nm": 0.206, "abbe_number": null, "onset_of_direct_absorption_at_1_per_μm_eV": 1.3, "onset_above_band_gap_eV": 0.0, "onset_of_direct_absorption_at_10_per_μm_eV": 1.37, "direct_absorption_at_589_nm_per_μm": 18, "efficiency_of_an_ideal_solar_cell_0.5_μm_thick_by_direct_absorption_percent": 32.9}, "ground_state": {"method": "r²SCAN+rVV10", "program": "dft", "energy_above_hull_meV_per_atom": 73, "magnetic_order": "ferromagnetic"}, "notes_on_the_results": {"notes": ["Spin–orbit coupling takes much of r²SCAN+rVV10's gap, so this spectrum, which lacks it, may be far from the real one.", "Every transition is moved up by 0.87 eV, which makes the least direct gap 1.30 eV, as in HSE06. That is also its band gap.", "The transition across r²SCAN+rVV10's least direct gap, at the zone-boundary point k = (0.5, 0, 0.5), is weak: its Kane energy 2|p|²/m is 0.02 eV, as a mean over polarisations (0.01 across c and 0.03 along c). No transition at that point up to 3.0 eV higher has a mean Kane energy of 1 eV. But absorption is strong just above that gap, so the transition across the least direct gap doesn't describe the edge.", "The polarisations' onsets lie close together: their spread, from where one reaches 1 per μm to where all do, is 0.01 eV.", "Up to 8 eV, the mean ε₂, smoothed by 0.1 eV, has peaks of 5.5 at 1.5 eV and 5.3 at 6.4 eV.", "Light of 589 nm lies above the direct gap, so the index there is the real part of a complex one, which we haven't tested and which can change fast with the wavelength. The mean index doesn't rise from 656 nm to 486, where it is 1.92 and 1.78, so it has no Abbe number.", "Sunlight (AM1.5G) offers 35.9 mA/cm² above the band gap of 1.30 eV, of which a film 500 nm thick on a mirror, with no reflection at its front, absorbs 35.7. With only the radiative loss of a perfect absorber with that gap, a film's efficiency would be 32.9%. That is as uncertain as the absorption near the edge.", "The shift exceeds the gap that it corrects, so the strength of the absorption near the edge is uncertain. Where that absorption is strong, the index is uncertain too, even at long wavelengths. In a magnet one shift for all transitions is crude, and those within an ion's own shell, which colour many such crystals, are missing. With Pu, spin–orbit coupling could lower the edge by anything from almost nothing to about 1.2 eV, and no value from this spectrum is corrected for that. If p, d or f levels of Pu form a band edge, spin–orbit coupling mixes them, which can brighten a weak or forbidden transition, though not one that parity forbids. r²SCAN+rVV10 misplaces the f levels of Pu, so the transitions from or to them are unreliable.", "The remaining notes are on the crystal's structure and ground state.", "The ground state's moments on plutonium are the spins alone, without the orbital moments that spin–orbit coupling brings. The real moments on plutonium, and their order, may be quite different, or they may vanish."]}, "run_times": {"this_property": ["HSE06 single point with band energies, with its SCF unconverged (8 atoms, 3×3×3 k-mesh, bands at 3 k-points, spin-polarised): 46 s on 16 vCPUs (Intel Xeon).", "HSE06 single point with band energies, 2 runs (8 atoms, 3×3×3 k-mesh, bands at 3 k-points, spin-polarised): 1.9 to 9.8 min each on 16 vCPUs (Intel Xeon).", "PBEsol+U single point, 6 runs (8 atoms, 2×2×2 k-mesh, spin-polarised): 7 s to 1.8 min each on 4 vCPUs (Intel Xeon), summing to 7.4 min.", "PBEsol+U search for the lowest filling of the orbitals (8 atoms, 2×2×2 k-mesh, spin-polarised, light settings): 14 s on 4 vCPUs (Intel Xeon).", "r²SCAN+rVV10 single point with independent-particle optics, 2 runs (8 atoms, 200 k-points, spin-polarised): 46 s (1 k-point for the optics, 36 empty bands) and 2.4 min (73 empty bands, k·p interpolation between the k-points) on 16 vCPUs (AMD EPYC).", "Together these used 4.7 vCPU-hours."]}}